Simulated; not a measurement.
{"formula": "Mg2HgTe3", "space_group": "Cc", "property": "point defect", "of": {"defect": "F on Te's site", "site": ["Te", "4a", 0.3739, 0.0854, 0.1207]}, "method": {"name": "HSE06 supercell at one k-point, with the atoms held where r²SCAN+rVV10 left them after a search in PBEsol, and corrected for its size", "program": "VASP 6.6.1, with our DFT code for the band gap and the permittivities, and pydefect 0.10.1 for the correction", "known_error": "Twenty donors' levels were 0.13 eV from measured ones on average, but the eight deeper than 0.1 eV were 0.3 off and the worst 1.2."}, "notes": ["Charges from +1 to −3 were calculated, in a supercell of 48 atoms whose images lie 12.1 Å apart. There, at one mean-value k-point, away from Γ, VASP relaxed 22 defect structures with PBEsol, and then, with r²SCAN+rVV10, the best at each charge that the defect held. A relaxation stops, often at its first step in the second functional, once it is predicted to gain under 4 meV more in the first or 8 meV in the second, and that gain is counted. One that runs out of steps may have up to 50 meV left. The size correction (after Kumagai and Oba) uses a static permittivity of 10.3 to 11.1 by axis. Of three sites it is on the one that is lowest at a charge of +1, by 0.57 and 0.63 eV in PBEsol. Its other charges were started only there, and on another site its levels may differ.", "Only the nearest neighbours are listed, so longer bonds may be left out.", "The remaining notes are on the crystal's structure and ground state.", "The gap in r²SCAN+rVV10 is typically 20 to 30% too narrow, by our tests.", "With spin–orbit coupling a gap in r²SCAN+rVV10 is usually too narrow, so it needn't be nearer the real one than the gap without."], "caution": "Some of these results are doubtful; see the notes after them.", "values": {"host_band_gap_eV": 2.08, "stable_charges": null, "transition_levels": [{"charges": "+1/-1", "above_valence_band_eV": null, "below_conduction_band_eV": null}]}, "structure": {"cell": {"a": 7.917, "b": 13.709, "c": 7.936, "beta": 109.59}, "sites": [["Mg", "4a", 0, 0.0827, 0], ["Mg", "4a", 0.0044, 0.2496, 0.5006], ["Hg", "4a", 0.0025, 0.4159, 0.9991], ["Te", "4a", 0.3739, 0.0854, 0.1207], ["Te", "4a", 0.3771, 0.253, 0.6286], ["Te", "4a", 0.3832, 0.4161, 0.128]], "relaxed_in": "r²SCAN+rVV10", "starting_structure": "a calculated one from the Alexandria database"}, "ground_state": {"method": "r²SCAN+rVV10", "program": "our DFT code", "energy_above_hull_meV_per_atom": 12, "magnetic_order": "none"}, "notes_on_the_results": {"notes": ["VASP then ran HSE06 on six of the defect's structures and on the perfect cell, with the atoms held. Those are the states that were stable in r²SCAN or might become so, and the hybrid hasn't tested any other charge. The valence-band top is the perfect cell's highest level, moved by r²SCAN's step from its k-point to the true top, and the gap of 2.1 eV is HSE06's by our DFT code. These values leave out spin–orbit coupling, which narrows the ground state's gap by 0.24 eV.", "As the Fermi level rises through the gap, the defect's charge seems to go from +1 to −1. (+1/−1) isn't settled: at a charge of 0, the study in r²SCAN, with self-interaction taken out, traps its electron, and the hybrid binds it less than that study does, and by under 0.6 eV if at all, on a structure from that study. Whatever that state's energy, the charges +1 and −1 cross 1.44 eV above the valence-band top and 0.64 eV below the conduction-band bottom, so the donor level is at least that deep. The charge of −1 may not be stable at all, since the state at a charge of 0 may lie lower.", "Counting from the valence-band top, the study from r²SCAN+rVV10's energies, in the same gap, has (+1/−1) at 1.21 eV; (−1/−3) at 1.95 eV.", "At a charge of +1, it has 2 Mg at 1.91 Å, where Te had 2 Mg at 2.79 Å and 2 Hg at 2.83 Å (of which 2 Hg are now 4.28 Å away), and lies 1.1 Å off the site, and 2 Hg atoms have moved 0.7 Å away from the defect's site. At a charge of −1, it has 2 Mg at 1.90 Å, where Te had 2 Mg at 2.79 Å and 2 Hg at 2.83 Å (of which 2 Hg are now 3.40 to 3.43 Å away), and lies 1.4 Å off the site, and one Hg atom has moved 1.1 Å towards the defect's site.", "These further numbers aren't settled. A state at a charge of 0 isn't counted, since a carrier is bound less than in r²SCAN with its self-interaction taken out. If it is counted, then by HSE06's own states, at +1, 0, −1, −2 and −3, the metastable (+1/0) lies 0.20 eV below the conduction-band bottom."]}, "run_times": {"this_property": ["Our DFT code, r²SCAN single point, 2 runs (12 atoms): 13 s (3×3×3 k-mesh) and 30 s (96 k-points) on 4 vCPUs (AMD EPYC).", "Our DFT code, r²SCAN single point with band energies (12 atoms, 3×3×3 k-mesh, bands at 80 k-points): 18 s on 16 vCPUs (AMD EPYC).", "Our DFT code, r²SCAN single point with band energies, 4 runs (12 atoms): from 15 s (3×3×3 k-mesh, bands at 8 k-points) to 34 s (60 k-points, bands at 4 k-points) on 4 vCPUs (AMD EPYC), summing to 85 s.", "Our DFT code, HSE06 single point with band energies (12 atoms, 3×3×3 k-mesh, bands at 3 k-points): 2.5 min on 16 vCPUs (AMD EPYC).", "Our DFT code, r²SCAN DFPT Γ-point phonons, permittivity and Born charges with their ground state (12 atoms, 36 k-points, 6×6×6 k-mesh for the density and further k-points of its own for the field's response): 3.6 min on 16 vCPUs (AMD EPYC).", "pydefect, finite-size charge corrections, 33 runs: 2 to 4 s each on 4 vCPUs (AMD EPYC), summing to 95 s.", "Its runs, timed or not, include those on the perfect crystal, and the semilocal search for the defect's structures."]}}